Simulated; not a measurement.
{"formula": "Er5Ge3C", "space_group": "P6_3/mcm", "property": "electric field gradients and quadrupole couplings", "method": {"name": "r²SCAN", "program": "our DFT code", "known_error": "In our tests on 74 crystals, 83 quadrupole couplings of various elements lay typically 10% from the measured ones, and within 25% four times in five, though small ones can be far off."}, "notes": ["The gradients are for atoms at rest. Vzz is the tensor's principal value of largest size. A coupling is the size of eQVzz/h, for the isotope's tabulated quadrupole moment Q (Stone, IAEA, INDC(NDS)-0833, 2021). A site's number counts its element's sites in the structure's order.", "In our tests on five metals of lanthanides with 4f in the core, each relaxed in both codes, our DFT code's and VASP's gradients at atoms other than the lanthanide and Pt differed by up to a quarter, and small ones and their asymmetries by more.", "Any hyperfine field from the 4f moments of Er is left out.", "The remaining notes are on the crystal's structure and ground state.", "Er is calculated as trivalent, with its 4f electrons held in the core, so their moment and levels are left out. Its PAW file is pslibrary's, regenerated with an added f projector that was set by agreement with VASP."], "caution": "Some of these results are doubtful; see the notes after them.", "values": {"sites": {"Er1": {"Vzz_1e21_V_per_m2": null}, "Er2": {"Vzz_1e21_V_per_m2": null}, "Ge": {"Vzz_1e21_V_per_m2": 9.78, "asymmetry": 0.2, "Vzz_axis": "along c", "isotope": "73Ge", "quadrupole_coupling_size_MHz": 46.3, "highest_NQR_line_MHz": 7.7}, "C": {"Vzz_1e21_V_per_m2": -1.18, "asymmetry": 0.0}}}, "structure": {"cell": {"a": 8.357, "c": 6.41}, "sites": [["Er", "4d", "1/3", "2/3", 0], ["Er", "6g", 0.2199, 0, 0.25], ["Ge", "6g", 0.5895, 0, 0.25], ["C", "2b", 0, 0, 0]], "relaxed_in": "r²SCAN", "starting_structure": "a calculated one from the Materials Project"}, "ground_state": {"method": "r²SCAN", "program": "our DFT code", "energy_above_hull_meV_per_atom": 15, "magnetic_order_without_4f_moments": "none"}, "notes_on_the_results": {"notes": ["In 10²¹ V/m², Vzz comes out as −1.25 (asymmetry 0.00) at Er1 and −13.5 (asymmetry 0.22) at Er2. That isn't given as a value, since the 4f electrons are frozen as a round shell, which leaves out their own gradient.", "By Löwdin's projections, Ge's p orbital along the axis of Vzz holds 1.00 electrons, and the two across it 1.14 each on average. These counts move charge from anions to cations, so they compare only between sites with like neighbours, and to about 0.03 electron. In our tests an imbalance of under 0.2 electron followed the gradient poorly.", "At C, a coarser mesh of k-points may change the gradient by up to a quarter, or by 0.04 × 10²¹ V/m² where it is small."]}, "run_times": {"this_property": ["Our DFT code, r²SCAN single point with electric field gradients (18 atoms, 640 k-points): 22 s on 16 vCPUs (AMD EPYC).", "Our DFT code, r²SCAN single point with electric field gradients (18 atoms, 288 k-points): 40 s on 4 vCPUs (AMD EPYC).", "Our DFT code, r²SCAN single point (18 atoms, 288 k-points): 57 s on 4 vCPUs (AMD EPYC).", "Together these used 12 vCPU-minutes."]}}